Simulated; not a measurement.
{"formula": "SrCo2Ga2", "space_group": "Fddd", "property": "electric field gradients and quadrupole couplings", "method": {"name": "r²SCAN", "program": "dft", "known_error": "In our tests on 74 crystals, none a known magnet or with a U, 83 quadrupole couplings lay typically 10% from the measured ones, but small ones can be far off, and in four salts with nearly degenerate d orbitals Fe's Mössbauer splittings were mostly 1.6 to 3 times too large."}, "notes": ["The gradients are for atoms at rest. Vzz is the tensor's principal value of largest size. A coupling is the size of eQVzz/h, for the isotope's tabulated quadrupole moment Q (Stone, IAEA, INDC(NDS)-0833, 2021).", "The gradients are those of the magnetic state, whose order, uneven filling of the orbitals or slight distortion can give a site a gradient or an asymmetry that the structure's symmetry forbids. Where it makes a site's atoms differ, the largest is given. An NQR line leaves out the hyperfine field of that order, which would split it.", "The remaining notes are on the crystal's structure and ground state.", "r²SCAN puts the magnetic metals Cr, Fe and Co too low in energy beside many of their compounds, so one that has been made can seem unstable, most of all where that element is among its competing phases.", "r²SCAN can give a metal moments that are too large, or that the real one lacks, and can choose the wrong order."], "caution": "Some of these results are doubtful; see the notes after them.", "structure": {"origin_choice": 2, "cell": {"a": 5.693, "b": 9.903, "c": 13.29}, "sites": [["Sr", "8a", 0.125, 0.125, 0.125], ["Co", "16g", 0.125, 0.125, 0.5056], ["Ga", "16f", 0.125, 0.4479, 0.125]], "relaxed_in": "r²SCAN", "starting_structure": "a calculated one from the Alexandria database"}, "values": {"sites": {"Sr": {"Vzz_1e21_V_per_m2": -4.65, "asymmetry": 0.85, "isotope": "87Sr", "quadrupole_coupling_size_MHz": 34.3, "highest_NQR_line_MHz": 5.36}, "Co": {"Vzz_1e21_V_per_m2": -5.19, "asymmetry": 0.42, "isotope": "59Co", "quadrupole_coupling_size_MHz": 52.7, "highest_NQR_line_MHz": 11.1}, "Ga": {"Vzz_1e21_V_per_m2": 9.68, "asymmetry": 0.9, "Vzz_axis": "at 78° to its shortest bond (to Co)", "isotope": "69Ga", "quadrupole_coupling_size_MHz": 40.0, "highest_NQR_line_MHz": 22.5}}}, "ground_state": {"method": "r²SCAN", "program": "dft", "energy_above_hull_meV_per_atom": 215, "magnetic_order": "antiferromagnetic"}, "notes_on_the_results": {"notes": ["By Löwdin's projections, Ga's p orbital along the axis of Vzz holds 0.73 electrons, and the two across it 0.85 each on average. These counts move charge from anions to cations, so they compare only between sites with like neighbours, and to about 0.03 electron. In our tests an imbalance of under 0.2 electron followed the gradient poorly.", "At Sr and Co, a coarser mesh of k-points may change the gradient by up to a quarter, or by 0.04 × 10²¹ V/m² where it is small.", "Where the asymmetry is near 1, Vzz's sign and axis say little."]}, "run_times": {"this_property": ["r²SCAN single point with electric field gradients, 2 runs (10 atoms, spin-polarised): 4.0 min (1,152 k-points) and 5.4 min (2,700 k-points) on 16 vCPUs (Intel Xeon).", "r²SCAN single point (10 atoms, 480 k-points, spin-polarised): 41 s on 16 vCPUs (AMD EPYC).", "Together these used 2.7 vCPU-hours."]}}